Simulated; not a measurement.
{"series": "CHCHCHCHC* → CHCHCH* + CHC*, on the clean faces of conductors", "what_changes": "the face", "about": "These values are gathered from the members' own records, and the series may have further members that aren't given here. A pair of members is compared in the methods that have both. The methods disagree on it if two put it in opposite orders, each by more than any stated margin, and it's otherwise too close to tell if one is within that margin. Signs are counted likewise. A percentage is null where the mean size is within the margin. Agreement between methods doesn't show that they're right.", "quantities": [{"quantity": "the reaction's energy, in eV", "methods_and_checks": ["Plane-wave PAW DFT. rev-vdW-DF2 made the structures and vibrations, from starts that learned potentials proposed, and r²SCAN+rVV10, optB88-vdW and RPBE are single points on those structures. optB88-vdW is close kin to rev-vdW-DF2, so their agreement shows little, and RPBE has no dispersion, so it binds large fragments too weakly. A star marks what is adsorbed. Each fragment is alone in its cell on a clean face, where a film that grows is crowded and rough. Energies are electronic, with no zero-point energy unless they say so. Against 9 binding energies of H, O and small molecules on Ru, Rh and Ir, derived from measurements, the mean absolute error was 0.33 eV (29% of the mean size) in rev-vdW-DF2, 0.49 (43%) in r²SCAN+rVV10, 0.33 (29%) in optB88-vdW and 0.29 (25%) in RPBE. In rev-vdW-DF2, all of them were too strong. RPBE's error is mostly that of NH₃ and two alkanes, which it binds too weakly or not at all. In rev-vdW-DF2, 7 differences between them of over 0.2 eV (0.61 on average) were 25% off, and 100% had the right sign. So rev-vdW-DF2 missed our pass mark (0.2 eV and 25%, with differences under 50% off and 85% right in sign). Trends between faces are barely tested. No measured case had a halogen, a precursor or a large ligand, or was on Mo or a compound."], "members": [{"member": "IrAl(110)", "rev-vdW-DF2": -0.07, "r²SCAN+rVV10": -0.22, "optB88-vdW": -0.08, "RPBE": -0.24}, {"member": "Mo₅Si₃(110)", "rev-vdW-DF2": 0.24, "r²SCAN+rVV10": 0.2, "optB88-vdW": 0.26, "RPBE": 0.43}, {"member": "NiAl(110)", "rev-vdW-DF2": 0.59, "r²SCAN+rVV10": 0.44, "optB88-vdW": 0.56, "RPBE": 0.95}, {"member": "PtSi(011)", "note": "CHCHCHCHC* moves an atom of the slab by 1.25 Å, so it doesn't simply lie on the face as that was cut.", "rev-vdW-DF2": 0.41, "r²SCAN+rVV10": 0.37, "optB88-vdW": 0.43, "RPBE": 0.48}], "agreement": {"margin": 0.05, "all methods but RPBE": {"on_each_member's_sign": {"agree": 4, "disagree": 0}, "on_each_pair's_order": {"agree": 6, "disagree": 0}}, "all methods": {"on_each_member's_sign": {"agree": 4, "disagree": 0}, "on_each_pair's_order": {"agree": 5, "disagree": 0, "too_close_to_tell": 1}}, "r²SCAN+rVV10 against rev-vdW-DF2": {"on_each_member's_sign": {"agree": 4, "disagree": 0}, "on_each_pair's_order": {"agree": 6, "disagree": 0}, "mean_difference": -0.095, "mean_absolute_difference_as_percent_of_the_mean_size": 29.0, "mean_absolute_difference_in_changes_between_members_as_percent_of_their_mean_size": 20.5}, "optB88-vdW against rev-vdW-DF2": {"on_each_member's_sign": {"agree": 4, "disagree": 0}, "on_each_pair's_order": {"agree": 6, "disagree": 0}, "mean_difference": 0.0, "mean_absolute_difference_as_percent_of_the_mean_size": 6.1, "mean_absolute_difference_in_changes_between_members_as_percent_of_their_mean_size": 8.4}, "RPBE against rev-vdW-DF2": {"on_each_member's_sign": {"agree": 4, "disagree": 0}, "on_each_pair's_order": {"agree": 5, "disagree": 0, "too_close_to_tell": 1}, "mean_difference": 0.113, "mean_absolute_difference_as_percent_of_the_mean_size": 60.3, "mean_absolute_difference_in_changes_between_members_as_percent_of_their_mean_size": 79.5}}}, {"quantity": "the barrier, as the rise from the reactants to the highest of them, the top and the products, in eV", "methods_and_checks": ["Plane-wave PAW DFT. rev-vdW-DF2 made the structures and vibrations, from starts that learned potentials proposed, and r²SCAN+rVV10, optB88-vdW and RPBE are single points on those structures. optB88-vdW is close kin to rev-vdW-DF2, so their agreement shows little, and RPBE has no dispersion, so it binds large fragments too weakly. A star marks what is adsorbed. Each fragment is alone in its cell on a clean face, where a film that grows is crowded and rough. Energies are electronic, with no zero-point energy unless they say so. Against 15 barriers of small molecules on Ru, Rh, Ir and NiAl, derived from measurements (three are those of functionals that match molecular beams, one of them RPBE), the mean absolute error was 0.41 eV (46% of the mean size) in rev-vdW-DF2, 0.50 (55%) in r²SCAN+rVV10, 0.35 (39%) in optB88-vdW and 0.16 (18%) in RPBE. On average rev-vdW-DF2 put the 7 from the gas 0.56 eV (77%) too low, the 5 splittings on the surface 0.29 eV (31%) too low and the 3 recombinations 0.28 eV (22%) too high. In rev-vdW-DF2, 29 differences between them of over 0.2 eV (0.87 on average) were 58% off, and 86% had the right sign. So rev-vdW-DF2 missed our pass mark (0.2 eV and 25%, with differences under 50% off and 85% right in sign). RPBE met it. Trends between faces are barely tested. No measured case had a halogen, a precursor or a large ligand, or was on Mo or a silicide."], "members": [{"member": "IrAl(110)", "rev-vdW-DF2": 1.02, "r²SCAN+rVV10": 1.02, "optB88-vdW": 0.97, "RPBE": 0.88}, {"member": "Mo₅Si₃(110)", "rev-vdW-DF2": 1.31, "r²SCAN+rVV10": 1.38, "optB88-vdW": 1.26, "RPBE": 1.27}, {"member": "NiAl(110)", "rev-vdW-DF2": 1.3, "r²SCAN+rVV10": 1.24, "optB88-vdW": 1.3, "RPBE": 1.55}, {"member": "PtSi(011)", "note": "CHCHCHCHC* moves an atom of the slab by 1.25 Å, so it doesn't simply lie on the face as that was cut.", "rev-vdW-DF2": 1.64, "r²SCAN+rVV10": 1.71, "optB88-vdW": 1.64, "RPBE": 1.76}], "agreement": {"margin": 0.05, "all methods but RPBE": {"on_each_member's_sign": {"agree": 4, "disagree": 0}, "on_each_pair's_order": {"agree": 5, "disagree": 0, "too_close_to_tell": 1}}, "all methods": {"on_each_member's_sign": {"agree": 4, "disagree": 0}, "on_each_pair's_order": {"agree": 5, "disagree": 1}}, "r²SCAN+rVV10 against rev-vdW-DF2": {"on_each_member's_sign": {"agree": 4, "disagree": 0}, "on_each_pair's_order": {"agree": 5, "disagree": 0, "too_close_to_tell": 1}, "mean_difference": 0.02, "mean_absolute_difference_as_percent_of_the_mean_size": 3.8, "mean_absolute_difference_in_changes_between_members_as_percent_of_their_mean_size": 24.6}, "optB88-vdW against rev-vdW-DF2": {"on_each_member's_sign": {"agree": 4, "disagree": 0}, "on_each_pair's_order": {"agree": 5, "disagree": 0, "too_close_to_tell": 1}, "mean_difference": -0.025, "mean_absolute_difference_as_percent_of_the_mean_size": 1.9, "mean_absolute_difference_in_changes_between_members_as_percent_of_their_mean_size": 10.7}, "RPBE against rev-vdW-DF2": {"on_each_member's_sign": {"agree": 4, "disagree": 0}, "on_each_pair's_order": {"agree": 5, "disagree": 0, "too_close_to_tell": 1}, "mean_difference": 0.0475, "mean_absolute_difference_as_percent_of_the_mean_size": 10.4, "mean_absolute_difference_in_changes_between_members_as_percent_of_their_mean_size": 71.1}}}]}